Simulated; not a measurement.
{"formula": "Cu2CdGeTe2Se2", "space_group": "C2", "property": "electric field gradients and quadrupole couplings", "method": {"name": "r²SCAN+rVV10", "program": "dft", "known_error": "In our tests on 74 crystals, 83 quadrupole couplings of various elements lay typically 10% from the measured ones, and within 25% four times in five, though small ones can be far off."}, "notes": ["The gradients are for atoms at rest. Vzz is the tensor's principal value of largest size. A coupling is the size of eQVzz/h, for the isotope's tabulated quadrupole moment Q (Stone, IAEA, INDC(NDS)-0833, 2021).", "Spin–orbit coupling is left out, which can move the gradients at and beside Te. In our tests it moved some heavy elements' by next to nothing, and Bi's in Bi₂Se₃ by over half.", "The remaining notes are on the crystal's structure and ground state.", "The ground state's two gaps alone don't show whether spin–orbit coupling has inverted the bands.", "r²SCAN+rVV10 puts Cu's and Ag's filled d levels too high, so such a compound's gap is typically 0.6 to 1.1 eV too narrow, and can close."], "structure": {"cell": {"a": 12.835, "b": 5.953, "c": 5.943, "beta": 116.65}, "sites": [["Cu", "4c", 0.2498, 0, 0.2764], ["Cd", "2a", 0, 0.4912, 0], ["Ge", "2b", 0, 0.0285, 0.5], ["Te", "4c", 0.1401, 0.7749, 0.8708], ["Se", "4c", 0.1336, 0.2421, 0.3976]], "relaxed_in": "r²SCAN+rVV10", "starting_structure": "a calculated one from the Open Quantum Materials Database"}, "values": {"sites": {"Cu": {"Vzz_1e21_V_per_m2": -1.2, "asymmetry": 0.35, "Vzz_axis": "at 31° to its shortest bond (to Se)", "isotope": "63Cu", "quadrupole_coupling_size_MHz": 6.38, "highest_NQR_line_MHz": 3.25}, "Cd": {"Vzz_1e21_V_per_m2": 2.82, "asymmetry": 0.08}, "Ge": {"Vzz_1e21_V_per_m2": -1.52, "asymmetry": 0.52, "isotope": "73Ge", "quadrupole_coupling_size_MHz": 7.19, "highest_NQR_line_MHz": 1.17}, "Te": {"Vzz_1e21_V_per_m2": 43.7, "asymmetry": 0.28}, "Se": {"Vzz_1e21_V_per_m2": 26.0, "asymmetry": 0.29}}}, "ground_state": {"method": "r²SCAN+rVV10", "program": "dft", "energy_above_hull_meV_per_atom": 21, "magnetic_order": "none"}, "notes_on_the_results": {"notes": ["By Löwdin's projections, Cu's d orbitals hold 9.82 electrons, and dxy + dx²−y² − (dxz + dyz)/2 − dz² is −0.01, with z along the axis of Vzz. These counts move charge from anions to cations, so they compare only between sites with like neighbours, and to about 0.03 electron. A positive imbalance makes Vzz more positive, but uneven p orbitals, which aren't counted, often outweigh it."]}, "run_times": {"this_property": ["r²SCAN+rVV10 single point with electric field gradients (8 atoms, 200 k-points): 41 s on 4 vCPUs (AMD EPYC).", "r²SCAN+rVV10 single point (8 atoms, 200 k-points): 57 s on 4 vCPUs (AMD EPYC).", "Together these used 6.5 vCPU-minutes."]}}